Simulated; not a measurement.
{"formula": "BaMgO2", "space_group": "Cmcm", "property": "point defect", "of": {"defect": "Ba vacancy"}, "method": {"name": "HSE06 supercell at one k-point, with the atoms held where r²SCAN left them after a search in PBEsol, and corrected for its size", "program": "VASP 6.6.1, with our DFT code for the band gap and the permittivities, and pydefect 0.10.1 for the correction", "known_error": "This sort of defect wasn't checked systematically, but donors' levels deeper than 0.1 eV were 0.3 eV from measured ones on average, and anion vacancies' 0.5 eV; it binds localised holes less deeply than our study in r²SCAN, by up to 2 eV in the widest gaps."}, "notes": ["Charges from +2 to −2 were calculated, in a supercell of 48 atoms whose images lie 10.0 Å apart. There, at one mean-value k-point, away from Γ, VASP relaxed 27 defect structures with PBEsol, and then, with r²SCAN, the best at each charge that the defect held. A relaxation stops, often at its first step in the second functional, once it is predicted to gain under 4 meV more in the first or 8 meV in the second, and that gain is counted. One that runs out of steps may have up to 50 meV left. The size correction (after Kumagai and Oba) uses a static permittivity of 13 to 21 by axis.", "At a charge of 0 or above, the vacancy's holes can bond the anions around it in many ways. So further starting structures brought those anions together, or moved one towards the empty site. The most promising new structures, if any, were also relaxed in r²SCAN, and count where it finds them clearly lower. A still lower one isn't ruled out.", "Only the nearest neighbours are listed, so longer bonds may be left out.", "The remaining notes are on the crystal's structure and ground state.", "The gap in r²SCAN is typically 20 to 30% too narrow, by our tests."], "caution": "Some of these results are doubtful; see the notes after them.", "structure": {"cell": {"a": 3.484, "b": 12.075, "c": 5.985}, "sites": [["Ba", "4c", 0, 0.3717, 0.25], ["Mg", "4c", 0, 0.1039, 0.25], ["O", "4a", 0, 0, 0], ["O", "4c", 0, 0.6887, 0.25]], "relaxed_in": "r²SCAN", "starting_structure": "a calculated one from the Open Quantum Materials Database"}, "values": {"host_band_gap_eV": 4.68, "stable_charges": [0, -2], "further_charges_may_be_stable": true, "transition_levels": [{"charges": "0/-2", "above_valence_band_eV": 0.72, "below_conduction_band_eV": 3.97}]}, "ground_state": {"method": "r²SCAN", "program": "our DFT code", "energy_above_hull_meV_per_atom": 72, "magnetic_order": "none"}, "notes_on_the_results": {"notes": ["VASP then ran HSE06 on four of the defect's structures and on the perfect cell, with the atoms held. Those are the states that were stable in r²SCAN or might become so, and the hybrid hasn't tested any other charge. The valence-band top is the perfect cell's highest level, moved by r²SCAN's step from its k-point to the true top, and the gap of 4.7 eV is HSE06's by our DFT code.", "As the Fermi level rises through the gap, the defect's charge goes from 0 to −2. (0/−2) lies 0.72 eV above the valence-band top and 3.97 eV below the conduction-band bottom. It takes more than one electron at once, but there the charge −1 lies 0.00 eV higher, so near that a negative U isn't shown. No positive state was found to be stable in the gap (though the crossing (+2/0) lies only 0.13 eV inside the valence band).", "Counting from the valence-band top, the study from r²SCAN's energies, in the same gap, has (0/−1) unsettled at 0.07 eV; (−1/−2) at 1.21 eV. That study's energy at a charge of −1 isn't plain r²SCAN's, whose self-interaction tends to spread a carrier. The trapped hole's energy is taken from its orbital, as calculated in the same structure without that carrier.", "At a charge of −2, its 8 nearest O (at first 2.77 to 3.08 Å away) move about 0.15 Å outwards, and its 3 nearest Mg (at first 3.23 to 3.30 Å away) move about 0.1 Å inwards. At a charge of 0, one O atom nearby moves 1.0 Å, and then has 1 O at 1.53 Å, while one other O atom moves 1.0 Å.", "At a charge of +2, HSE06 leaves a force of 0.9 eV/Å, net of any in the perfect cell, on an atom of a localised state that misses being stable by 0.26 eV, so that state might gain up to some tenths of an eV by relaxing. With self-interaction taken out, the study in r²SCAN traps a hole 1.21 eV from the valence-band top, at a charge of −1. Methods can differ by half an eV or more on such a carrier, even on one structure.", "The study in r²SCAN has these doubts, which the hybrid hasn't tested. With the Fermi level at the valence-band top, Mg on Ba's site and a distant vacancy of Mg together cost 1.3 eV less, so there this vacancy may turn into such a pair.", "HSE06 often makes so wide a gap too narrow, by a few tenths of an eV or, in the widest, by over 2 eV, so levels may lie further from one edge or both than is given, and one just inside the true gap may be missed.", "The remaining notes are on the crystal's structure and ground state.", "The crystal's relaxation began in space group Pnma with 16 atoms in the primitive cell, and ended within 0.03 Å of the higher symmetry of space group Cmcm.", "Another structure of this formula, one from the Materials Project in space group P3_121, lies 17 meV per atom below the crystal."]}, "run_times": {"this_property": ["Our DFT code, r²SCAN single point (8 atoms, 80 k-points): 7 s on 4 vCPUs (Intel Xeon).", "Our DFT code, HSE06 single point with band energies (8 atoms, 48 k-points, bands at 1 k-point): 15 s on 16 vCPUs (Intel Xeon).", "Our DFT code, r²SCAN single point with band energies (8 atoms, 162 k-points, bands at 4 k-points): 9 s on 4 vCPUs (Intel Xeon).", "Our DFT code, r²SCAN DFPT Γ-point phonons, permittivity and Born charges with their ground state (8 atoms, 80 k-points, further k-points of its own for the field's response): 12 s on 16 vCPUs (AMD EPYC).", "pydefect, finite-size charge corrections, 30 runs: 1 to 3 s each on 4 vCPUs, summing to 65 s.", "Its runs, timed or not, include those on the perfect crystal, and the semilocal search for the defect's structures."]}}